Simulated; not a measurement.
{"formula": "Rh7Bi4S4", "space_group": "C2/m", "property": "plasma frequency and Fermi velocity", "method": {"name": "r²SCAN", "program": "The DFT code and BoltzTraP2 26.3.1", "known_error": "In our tests on 28 metals, its plasma frequencies missed the measured ones by 13% in the median and were mostly too high, most of all in the magnets Fe and FeSn, at 1.7 and 2.6 times the measured."}, "notes": ["BoltzTraP2 interpolated the bands from 1530 irreducible k-points. The sums over the Fermi surface are at 300 K, without spin–orbit coupling. The plasma frequency is Drude's, unscreened. All electrons are taken to have one mean free path λ, which isn't calculated. Correlations that make electrons heavier are left out."], "values": {"plasma_frequency_eV": 2.17, "rms_fermi_velocity_1e5_m_per_s": 2.53, "resistivity_times_mean_free_path_1e-16_ohm_m2": 29.0, "lowest_plasma_frequency_eV": 1.89, "highest_plasma_frequency_eV": 2.41, "resistivity_times_mean_free_path_along_best_axis_1e-16_ohm_m2": 24.1, "resistivity_times_mean_free_path_along_worst_axis_1e-16_ohm_m2": 34.7}, "structure": {"cell": {"a": 11.505, "b": 7.973, "c": 7.903, "beta": 127.24}, "sites": [["Rh", "2a", 0, 0, 0], ["Rh", "4f", 0.25, 0.25, 0.5], ["Rh", "4h", 0, 0.1888, 0.5], ["Rh", "4i", 0.4763, 0, 0.1574], ["Bi", "4i", 0.247, 0, 0.7507], ["Bi", "4i", 0.3097, 0, 0.3061], ["S", "8j", 0.0063, 0.2125, 0.2124]], "relaxed_in": "r²SCAN", "starting_structure": "a calculated one from the Materials Cloud three-dimensional crystals database, as copied in the data set Massive Atomic Diversity"}, "ground_state": {"method": "r²SCAN", "program": "dft", "energy_above_hull_meV_per_atom": 8, "magnetic_order": "none"}, "notes_on_the_results": {"notes": ["The plasma frequency is 2.41 eV at 4° from a, 2.18 at 4° from the normal to the ab plane and 1.89 along b, with a root mean square of 2.17.", "The resistivity times λ is 24.1 × 10⁻¹⁶ Ω m² at 3° from a, 30.0 at 3° from the normal to the ab plane and 34.7 along b, with a harmonic mean of 29.0."]}, "run_times": {"this_property": ["r²SCAN single point with band energies, 8 runs (15 atoms, 160 k-points): from 12 s (bands at 76 k-points) to 47 s (bands at 765 k-points) on 16 vCPUs, summing to 3.9 min.", "BoltzTraP2, band interpolation and Boltzmann transport, 4 runs (15 atoms): from 2 s (5 bands, 76 irreducible k-points) to 10 s (6 bands, 1,530 irreducible k-points) on 4 vCPUs (AMD EPYC), summing to 17 s.", "Together these used 63 vCPU-minutes."]}}